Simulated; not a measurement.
{"formula": "LaNiRhGaP", "space_group": "P4/nmm", "property": "Bader charges", "method": {"name": "r²SCAN, with Bader's analysis of the density", "program": "our DFT code", "known_error": "In our tests on over 100 crystals, our DFT code's and VASP's mean charges of an element differed by 0.01 e in the median, and by about 0.3 e at most, in perchlorates, where our DFT code's match a calculation with all the electrons."}, "notes": ["A Bader charge is not an oxidation state: in a salt it's usually smaller, and in an alloy it also counts how the atoms share the space.", "Our own script averages the atoms' charges, and gives any maximum of the density on a bond between two like atoms of a non-metal or metalloid to those atoms.", "Electrons between the atoms, as in an electride, count as an atom's unless the density has a maximum there."], "values": {"mean_charges_e": {"La": 1.58, "Ni": 0.0, "Rh": -1.01, "Ga": 0.27, "P": -0.83}, "mean_basin_volumes_Å3": {"La": 19.9, "Ni": 12.3, "Rh": 20.6, "Ga": 14.8, "P": 17.5}}, "structure": {"origin_choice": 2, "cell": {"a": 4.106, "c": 10.092}, "sites": [["La", "2c", 0.25, 0.25, 0.2311], ["Ni", "2a", 0.75, 0.25, 0], ["Rh", "2c", 0.25, 0.25, 0.6467], ["Ga", "2b", 0.75, 0.25, 0.5], ["P", "2c", 0.25, 0.25, 0.8863]], "relaxed_in": "r²SCAN", "starting_structure": "a calculated one from the Open Quantum Materials Database"}, "ground_state": {"method": "r²SCAN", "program": "our DFT code", "energy_above_hull_meV_per_atom": 74, "magnetic_order": "none"}, "run_times": {"this_property": ["Our DFT code, r²SCAN single point with Bader charges (10 atoms, 576 k-points): 49 s on 4 vCPUs (Intel Xeon)."]}}